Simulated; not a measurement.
{"formula": "BaLa2NiO5", "space_group": "Immm", "property": "magnetic ordering temperature, exchange couplings and magnons", "method": {"name": "r²SCAN linear response, with a classical Monte Carlo", "program": "The DFT code and UppASD 6.0.2", "known_error": "On insulators it came within a fifth of the measured ordering temperature for 10 of 16 in our first test, but within a quarter for only 3 of 11 in a second, where it gave 0.5 to 5 times the measured one."}, "notes": ["The spins are turned slightly, with all the electrons free to relax, and the energy is mapped on E = −Σ J e·e over pairs of unit vectors, so a positive J favours parallel spins.", "The response is on a k-mesh of 64 points, with 192 empty bands and a smearing of 0.05 eV.", "The response leaves out the U with which the crystal was relaxed.", "The Curie–Weiss temperature is much rougher than an ordering temperature, and can have the wrong sign where couplings compete.", "A coupling's neighbours are the number of such pairs that an atom of its first site has, on average.", "With the same couplings, quantum spins S would have mean-field and Curie–Weiss temperatures (S + 1)/S times as large as these classical ones.", "For Cr, Mn, Fe and Ni, r²SCAN's couplings are about 1.1 to 1.7 times too strong (judging by Alaei et al., arXiv:2504.15764). Classical spins order too low, which partly hides that in the temperature.", "The remaining notes are on the crystal's structure and ground state.", "In our tests on oxides of divalent Mn or Ni, the gap in r²SCAN with a U was mostly too narrow, by up to 1.8 eV.", "r²SCAN+U can choose the wrong magnetic order, or give one to a crystal that really has none."], "caution": "Some of these results are doubtful; see the notes after them.", "structure": {"cell": {"a": 3.888, "b": 6.038, "c": 11.851}, "sites": [["Ba", "2a", 0, 0, 0], ["La", "4j", 0.5, 0, 0.2979], ["Ni", "2c", 0.5, 0.5, 0], ["O", "2d", 0.5, 0, 0.5], ["O", "8l", 0, 0.2422, 0.3584]], "relaxed_in": "r²SCAN+U (U = 2.4 eV on Ni)", "starting_structure": "a calculated one from the Open Quantum Materials Database"}, "values": {"neel_temperature_K": null, "mean_field_temperature_K": 254, "curie_weiss_temperature_K": -238, "model_keeps_the_order": true, "magnon_bandwidth_meV": 71, "fastest_magnon_speed_km_per_s": 42, "mean_spins_with_what_they_induce_μB": {"Ni": 1.91}, "chief_couplings": [{"pair": "Ni–Ni", "distance_Å": 3.89, "neighbours": 2, "spins": "opposed", "J_meV": -31.5}, {"pair": "Ni–Ni", "distance_Å": 6.04, "neighbours": 2, "spins": "opposed", "J_meV": -0.15}, {"pair": "Ni–Ni", "distance_Å": 6.93, "neighbours": 8, "spins": "half opposed", "J_meV": -0.04}, {"pair": "Ni–Ni", "distance_Å": 7.78, "neighbours": 2, "spins": "parallel", "J_meV": 1.2}]}, "ground_state": {"method": "r²SCAN+U", "program": "dft", "energy_above_hull_meV_per_atom": 0, "magnetic_order": "antiferromagnetic"}, "notes_on_the_results": {"notes": ["In this calculation it is an insulator.", "All of one atom's couplings add up to: Ni +65.7 meV. In such a sum each counts as positive where it favours this order. The model fades them out between 7 and 14 Å, and each sum is of the faded ones, though the chief couplings are given whole. In the model, parallel spins lie 64 meV per spin above this order, with the structure held.", "This order isn't quite stable in the model, but cooling it in UppASD finds nothing that is lower by a thousandth of its energy.", "In a classical Monte Carlo (UppASD) it orders at 22 K, against 254 K in mean field. Its couplings of over a twentieth of the strongest join the spins only into chains. The Monte Carlo's figure then rests on what little holds the order together, and on the shape of the sample that was simulated, so it isn't given as a value. Whether and where the real crystal orders would also depend on quantum fluctuations and on the anisotropy, which is left out.", "The magnons are from linear spin-wave theory without anisotropy. The long waves' speed in the slowest direction couldn't be settled."]}, "run_times": {"this_property": ["r²SCAN single point (18 atoms, 63 k-points, spin-polarised, light settings): 8 s on 16 vCPUs (AMD EPYC).", "r²SCAN single point with exchange couplings (18 atoms, 64 k-points, spin-polarised): 2.2 min on 16 vCPUs (AMD EPYC).", "UppASD, classical Heisenberg Monte Carlo temperature scan with the model's ground state and spin waves (2 spins and 84 couplings per cell, supercells of some thousands of spins): 29 s on 16 vCPUs (Intel Xeon).", "Together these used 45 vCPU-minutes."]}}